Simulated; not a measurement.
{"formula": "BaPtP", "space_group": "P2_1/c", "property": "relaxed structure and formation energy", "method": {"name": "r²SCAN+rVV10", "program": "our DFT code"}, "notes": ["A learned potential took the relaxation's first steps, and DFT finished it. No distortion of lower symmetry was looked for, except any that an order of spins or orbitals brings, so the crystal may be unstable against one.", "The values with spin–orbit coupling rest on a further run, with no atom moved. All the others leave it out. In our tests on six compounds, our DFT code and VASP differed by 0.01 eV per atom on average in the coupling's effect on the formation energy.", "The hull is built from a list of measured and predicted phases of these elements, in the same method. Most of those were relaxed by a learned potential and then loosely by DFT, which in a few left the potential's cell as it was.", "In our tests the cohesive energies of 22 transition metals missed by 0.4 eV per atom on average, and a compound carries its elements' errors in proportion.", "The formation energy is relative to bcc Ba, fcc Pt and black P (measured enthalpies usually start from red P or else from white P, which lies higher)."], "caution": "Some of these results are doubtful; see the notes after them.", "structure": {"cell": {"a": 6.251, "b": 7.673, "c": 7.802, "beta": 127.38}, "sites": [["Ba", "4e", 0.1364, 0.0267, 0.3229], ["Pt", "4e", 0.4985, 0.6251, 0.3766], ["P", "4e", 0.4015, 0.6734, 0.6241]], "relaxed_in": "r²SCAN+rVV10", "before_relaxation": {"source": "a guess, made by putting other elements into another crystal's structure, and relaxing or resizing it with learned potentials", "space_group": "P2_1/c", "cell": {"a": 6.328, "b": 7.67, "c": 7.795, "beta": 126.48}, "sites": [["Ba", "4e", 0.1457, 0.0333, 0.3269], ["Pt", "4e", 0.492, 0.6232, 0.3708], ["P", "4e", 0.3903, 0.6729, 0.6175]]}}, "values": {"formation_energy_eV_per_atom": -1.234, "energy_above_hull_meV_per_atom": 20, "cohesive_energy_eV_per_atom": 5.2, "band_gap_eV": 0.0, "states_at_fermi_level_per_eV_per_atom": 0.04, "unenhanced_sommerfeld_coefficient_mJ_per_K2_per_mol_of_atoms": 0.09, "density_g_per_cm3": 8.12, "volume_Å3_per_atom": 24.78, "magnetic_order": "none", "formation_energy_with_spin_orbit_eV_per_atom": -1.216, "band_gap_with_spin_orbit_eV": 0.0, "states_at_fermi_level_with_spin_orbit_per_eV_per_atom": 0.04, "dimensions_of_bonding": 3, "is_polar": false, "nearest_neighbours_Å": {"Pt–P": 2.28, "Ba–P": 3.24}, "neighbours": {"Ba": "5 P at 3.24 to 3.62 Å, 6 Pt at 3.35 to 3.69 Å and 1 Ba at 3.64 Å [1 more P at 4.15 Å]", "Pt": "3 P (1 at 2.28 and 2 at 2.38 Å) and 1 Pt at 2.71 Å [PtP₃, with angles of 110, 122 and 126°]", "P": "3 Pt (1 at 2.28 and 2 at 2.38 Å) and 5 Ba at 3.24 to 3.62 Å"}, "lowest_mixture_of_other_formulas": [{"formula": "BaPt2P", "space_group": "I4_1/amd", "share_of_atoms": 0.615, "formation_energy_eV_per_atom": -0.988, "structure_is_from": "Alexandria"}, {"formula": "Ba5P4", "space_group": "Cmce", "share_of_atoms": 0.231, "formation_energy_eV_per_atom": -1.291, "structure_is_from": "the Materials Project"}, {"formula": "Ba2PtP3", "space_group": "P2_1/c", "share_of_atoms": 0.154, "formation_energy_eV_per_atom": -1.141, "structure_is_by_analogy": true}], "energy_above_that_mixture_meV_per_atom": -152}, "measured": ["Measured on BaPtP (P213): Sommerfeld coefficient 0.9 mJ/(K² mol of atoms) (from 2.0 to 3.2 K, from the heat capacity, on a polycrystal).", "Measured on BaPtP (P213): band gap 0 eV (a metal, no gap)."], "notes_on_the_results": {"notes": ["The states at the Fermi level are averaged over about 0.1 eV. Its bands overlap so little that this average may be what gives it most of them, so they and the Sommerfeld coefficient are only rough.", "Through its 5 P, Ba shares a face with 1 Ba, edges with 1 Ba and 4 Pt, and corners with 14 Ba (Ba–P–Ba 77 to 151°) and 7 Pt. Through its 3 P, Pt shares edges with 4 Ba and 1 Pt, and corners with 7 Ba and 4 Pt (Pt–P–Pt 136 to 138°).", "The crystal lies 20 meV per atom above another structure of this formula, one from the Materials Project in space group P2_13. That structure has a formation energy of −1.254 eV per atom and 23.3 Å³ per atom, and is listed with 12 atoms in its primitive cell. On its own mesh of k-points, that structure's gap is zero in r²SCAN+rVV10. The Materials Project or the COD lists a sample in that space group.", "The relaxed crystal is itself among the listed phases, one built by analogy with a form of BaPdP.", "No lower state came from starting with parallel spins.", "It has no gap, as the valence and conduction bands overlap, by at least 0.13 eV.", "With spin–orbit coupling it has no gap, as the valence and conduction bands overlap by at least 0.14 eV. Without it there is none, as they overlap by at least 0.13 eV. The two overlaps come from different k-points, so a change in them needn't all be the coupling's.", "Its bands, in r²SCAN+rVV10, touch or overlap only slightly, and that functional can close a real gap."], "on_the_method": {"known_error": "On compounds with a large volume per atom in our tests, it missed measured formation enthalpies by 0.06 eV per atom and volumes by 1.7% on average. Its competing phases and elements may have used any of our builds. Put on one zero, their energies agreed within 0.13 meV per atom in nine of ten, but about one magnetic run in fifty ended in another state."}}, "run_times": {"relaxation_and_ground_state": ["The learned potential PET-MAD, first guess at the structure, which DFT may not use (12 atoms): 13 s on 4 vCPUs (AMD EPYC).", "Our DFT code, r²SCAN+rVV10 single point (12 atoms, 36 k-points, spin-polarised): 14 s on 4 vCPUs (AMD EPYC).", "Our DFT code, r²SCAN+rVV10 single point, 4 runs (12 atoms): from 8 s (120 k-points, light settings) to 14 s (300 k-points) on 16 vCPUs (AMD EPYC), summing to 45 s.", "Our DFT code, r²SCAN+rVV10 relaxation (12 atoms, 126 k-points, 6 steps): 13 s on 16 vCPUs (AMD EPYC).", "Our DFT code, r²SCAN+rVV10 single point with band energies, 3 runs (12 atoms, 150 k-points): from 9 s (bands at 10 k-points) to 20 s (bands at 256 k-points) on 16 vCPUs (AMD EPYC), summing to 39 s.", "Our DFT code, r²SCAN+rVV10 single point with density of states (12 atoms, 72 k-points, 576-point k-mesh for the density of states): 10 s on 16 vCPUs (AMD EPYC).", "Our DFT code, r²SCAN+rVV10+SOC single point with density of states (12 atoms, 72 k-points, 576-point k-mesh for the density of states): 44 s on 16 vCPUs (AMD EPYC).", "Our DFT code, r²SCAN+rVV10+SOC single point with band energies (12 atoms, 72 k-points, bands at 15 k-points): 19 s on 16 vCPUs (AMD EPYC).", "Together these used 47 vCPU-minutes."]}}